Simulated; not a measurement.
{"formula": "MnONH", "space_group": "R3m", "property": "band gap", "method": {"name": "HSE06, without phonons or spin–orbit coupling", "program": "dft", "known_error": "In our tests on 44 magnetic insulators of 3d metals, HSE06 missed the measured gap, mostly an edge of absorption, by 0.7 eV on average, and was usually too wide."}, "notes": ["Whether the gap is direct is judged in the zone of the magnetic cell, which is twice as large as the crystal's primitive cell and folds its bands.", "Excitations within a partly filled d shell can absorb light far below this gap.", "The remaining notes are on the crystal's structure and ground state.", "r²SCAN+rVV10 can choose the wrong magnetic order, or give one to a crystal that really has none."], "values": {"band_gap_eV": 3.25, "gap_type": "indirect", "least_direct_gap_eV": 3.52}, "structure": {"cell": {"a": 2.884, "c": 14.441}, "sites": [["Mn", "3a", 0, 0, 0], ["O", "3a", 0, 0, 0.4022], ["N", "3a", 0, 0, 0.5989], ["H", "3a", 0, 0, 0.5272]], "relaxed_in": "r²SCAN+rVV10", "starting_structure": "a calculated one from the Alexandria database"}, "ground_state": {"method": "r²SCAN+rVV10", "program": "dft", "energy_above_hull_meV_per_atom": 55, "band_gap_eV": 1.98, "magnetic_order": "antiferromagnetic"}, "run_times": {"this_property": ["HSE06 single point with band energies (8 atoms, 98 k-points, bands at 3 k-points, spin-polarised): 27 s on 16 vCPUs (Intel Xeon)."]}}